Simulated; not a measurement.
{"formula": "CaCoTeO5", "space_group": "C2/c", "property": "altermagnetism and spin splitting", "method": {"name": "r²SCAN+U (U = 2.3 eV on Co)", "program": "dft", "known_error": "Its classing of a given order agreed with a second analysis for all 137 antiferromagnets in our tests, so it is as sure as the calculated order and structure."}, "notes": ["In the calculated order, spins are opposed in all of the Co–Co pairs at 3.99 Å and in none at 5.10 Å. The real crystal's pattern can be another.", "The values leave out spin–orbit coupling.", "The remaining notes are on the crystal's structure and ground state.", "In our tests on oxides, the gap in r²SCAN with a U missed measured ones by 0.5 eV on average, and was about as often too wide as too narrow.", "r²SCAN+U can choose the wrong magnetic order, or give one to a crystal that really has none."], "structure": {"cell": {"a": 6.667, "b": 9.292, "c": 7.41, "beta": 114.43}, "sites": [["Ca", "4e", 0, 0.33, 0.25], ["Co", "4e", 0, 0.6884, 0.25], ["Te", "4a", 0, 0, 0], ["O", "4e", 0, 0.0708, 0.25], ["O", "8f", 0.097, 0.193, 0.5868], ["O", "8f", 0.198, 0.4559, 0.9195]], "relaxed_in": "r²SCAN+U (U = 2.3 eV on Co)", "starting_structure": "a calculated one from the Alexandria database"}, "values": {"is_altermagnet": false, "largest_spin_moment_within_a_sphere_μB": 2.47}, "ground_state": {"method": "r²SCAN+U", "program": "dft", "energy_above_hull_meV_per_atom": 16, "magnetic_order": "antiferromagnetic"}, "notes_on_the_results": {"notes": ["It isn't an altermagnet, since a translation takes one spin's atoms to the other's, which makes the two spins' bands the same at every k-point. None of the orders that were searched is one."]}}